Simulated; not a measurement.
{"formula": "Pu(PO4)F", "space_group": "Pnma", "property": "magnetic ground state among collinear orders", "method": {"name": "r²SCAN", "program": "dft", "known_error": "On compounds of Ce, Yb and the actinides in our tests, it told rightly whether a magnet has a net moment or is an antiferromagnet in 29 of 41, and gave moments to 30 of 43 that have no magnetic order."}, "notes": ["The moments are spins alone, and a site's is that within a sphere whose radius is about 0.4 of its atom's shortest bond.", "The values with spin–orbit coupling rest on a further run, with no atom moved and the spins started along c. All the others leave it out. A small change in an actinide's spin doesn't show that the coupling matters little.", "A partly filled 5f shell has several states in r²SCAN, and a calculation can end in one that is up to 0.1 eV per atom above the lowest, with another gap and another ranking of the magnetic orders.", "The moments on plutonium are the spins alone, without the orbital moment, which opposes the spin and is usually as large or larger. The real moments on plutonium, and their order, may be quite different, or they may vanish.", "r²SCAN puts the filled 5f levels of plutonium too high and the empty ones too low, so the real gap may be much wider than r²SCAN's, as it was by 1.5 to 2 eV in our tests of three dioxides."], "caution": "Some of these results are doubtful; see the notes after them.", "structure": {"cell": {"a": 8.627, "b": 6.979, "c": 6.274}, "sites": [["Pu", "4c", 0.0496, 0.25, 0.1503], ["P", "4c", 0.3921, 0.25, 0.8147], ["O", "4c", 0.0014, 0.25, 0.4939], ["O", "4c", 0.2241, 0.25, 0.8813], ["O", "8d", 0.0699, 0.5773, 0.1669], ["F", "4c", 0.2855, 0.25, 0.3089]], "relaxed_in": "r²SCAN", "starting_structure": "a guess, made by putting other elements into another crystal's structure, and relaxing or resizing it with learned potentials"}, "values": {"magnetic_order": "ferromagnetic", "kind_of_order_is_decided_in_this_method": false, "net_moment_μB_per_formula_unit": 4.0, "magnetisation_T": 0.49, "site_moments_μB": {"Pu": 3.54}, "with_spin_orbit": {"sizes_of_spin_moments_μB": {"Pu": 3.38}, "net_spin_moment_μB_per_formula_unit": 3.85}, "without_it_on_the_same_k_points": {"sizes_of_spin_moments_μB": {"Pu": 3.54}, "net_spin_moment_μB_per_formula_unit": 4.0}, "list_of_orders": [{"order": "parallel spins", "energy_meV_per_magnetic_atom": 0}, {"order": "spins opposed in half of the Pu–Pu pairs at 4.06 Å, none at 4.49 Å and none at 6.27 Å", "energy_meV_per_magnetic_atom": 0.4}, {"order": "spins opposed in all of the Pu–Pu pairs at 4.06 Å, none at 4.49 Å and none at 6.27 Å", "energy_meV_per_magnetic_atom": 0.6}, {"order": "spins opposed in half of the Pu–Pu pairs at 4.06 Å, none at 4.49 Å and all at 6.27 Å", "energy_meV_per_magnetic_atom": 1.6}, {"order": "spins opposed in all of the Pu–Pu pairs at 4.06 Å, all at 4.49 Å and none at 6.27 Å", "energy_meV_per_magnetic_atom": 2.8}]}, "ground_state": {"method": "r²SCAN", "program": "dft", "energy_above_hull_meV_per_atom": 0}, "notes_on_the_results": {"notes": ["By their coarse meshes of k-points, the list's energies can be several meV off.", "The magnetic order is undecided, since the lowest states are too close to rank with confidence. The values are for one of them. The pairs that F bridges at over 140° are Pu–F–Pu at 4.49 Å (160°).", "This is the lowest state found from 14 collinear starts. The list's distances and energies, per Pu, are from rougher runs with fewer k-points, on the structure relaxed from parallel spins. In the rougher runs, an opposed order at +2.0 meV per Pu has a gap in r²SCAN that is 0.28 eV wider than parallel spins'. The list leaves out further states, from +1.7 up."]}}